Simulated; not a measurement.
{"formula": "RbLaBeSe3", "space_group": "Cmcm", "property": "electric field gradients and quadrupole couplings", "method": {"name": "r²SCAN+rVV10", "program": "dft", "known_error": "In our tests on 74 crystals, 83 quadrupole couplings of various elements lay typically 10% from the measured ones, and within 25% four times in five, though small ones can be far off."}, "notes": ["The gradients are for atoms at rest. Vzz is the tensor's principal value of largest size. A coupling is the size of eQVzz/h, for the isotope's tabulated quadrupole moment Q (Stone, IAEA, INDC(NDS)-0833, 2021). A site's number counts its element's sites in the structure's order.", "The remaining notes are on the crystal's structure and ground state.", "The gap in r²SCAN+rVV10 is typically 20 to 30% too narrow, by our tests."], "caution": "Some of these results are doubtful; see the notes after them.", "values": {"sites": {"Rb": {"Vzz_1e21_V_per_m2": -1.39, "asymmetry": 0.88, "isotope": "87Rb", "quadrupole_coupling_size_MHz": 4.49, "highest_NQR_line_MHz": 2.52}, "La": {"Vzz_1e21_V_per_m2": 8.37, "asymmetry": 0.49, "Vzz_axis": "at 43° to its shortest bond (to Se)", "isotope": "139La", "quadrupole_coupling_size_MHz": 41.7, "highest_NQR_line_MHz": 8.71}, "Be": {"Vzz_1e21_V_per_m2": -0.48, "asymmetry": 0.37, "isotope": "9Be", "quadrupole_coupling_size_MHz": 0.61, "highest_NQR_line_MHz": 0.312}, "Se1": {"Vzz_1e21_V_per_m2": 14.9, "asymmetry": 0.61}, "Se2": {"Vzz_1e21_V_per_m2": 12.6, "asymmetry": 0.24}}}, "structure": {"cell": {"a": 4.216, "b": 14.756, "c": 11.4}, "sites": [["Rb", "4c", 0, 0.2619, 0.25], ["La", "4a", 0, 0, 0], ["Be", "4c", 0, 0.5457, 0.25], ["Se", "4c", 0, 0.9485, 0.25], ["Se", "8f", 0, 0.3741, 0.5863]], "relaxed_in": "r²SCAN+rVV10", "starting_structure": "a calculated one from the Open Quantum Materials Database"}, "ground_state": {"method": "r²SCAN+rVV10", "program": "dft", "energy_above_hull_meV_per_atom": 81, "magnetic_order": "none"}, "notes_on_the_results": {"notes": ["Where the asymmetry is near 1, Vzz's sign and axis say little."]}, "run_times": {"this_property": ["r²SCAN+rVV10 single point with electric field gradients (12 atoms, 120 k-points): 38 s on 4 vCPUs (Intel Xeon)."]}}